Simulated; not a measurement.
{"formula": "Nb2O5", "space_group": "C2/m", "property": "point defect", "of": {"defect": "Nb vacancy"}, "method": {"name": "r²SCAN supercell at one k-point, searched from several starting structures in PBEsol, relaxed in VASP, given its energies by single points in our DFT code, corrected for its size, and set against HSE06's band edges, with VASP's changes of energy in a larger supercell of 140 atoms", "program": "VASP 6.6.1 for the supercells' structures, with our DFT code for their energies, our DFT code for the band edges and the permittivity, and pydefect 0.10.1 for the correction", "known_error": "This sort of defect wasn't checked systematically, but donors' levels deeper than 0.1 eV were 0.4 eV from measured ones on average, and anion vacancies' 0.6 eV; formation energies were 0.5 eV off for Schottky and Frenkel pairs, nearly all in halides, and a like calculation of neutral oxygen vacancies was 0.8 eV off; those tests had no larger supercell. All those tests but the oxygen vacancies' had VASP's energies for the supercells, and not our DFT code's. The cells weren't relaxed again in our DFT code, which would usually change the energies only slightly."}, "notes": ["Charges from +3 to −5 were calculated, in a supercell of 63 atoms whose images lie 9.5 Å apart. There, at one mean-value k-point, away from Γ, VASP relaxed 82 defect structures with PBEsol, and then, with r²SCAN, the best at each charge that the defect held. A relaxation stops, often at its first step in the second functional, once it is predicted to gain under 4 meV more in the first or 8 meV in the second, and that gain is counted. One that runs out of steps may have up to 50 meV left. The size correction (after Kumagai and Oba) uses a static permittivity of 12 to 27 by axis.", "The remaining notes are on the crystal's structure and ground state.", "The gap in r²SCAN is typically 20 to 30% too narrow, by our tests."], "caution": "Some of these results are doubtful; see the notes after them.", "structure": {"cell": {"a": 12.895, "b": 3.824, "c": 3.983, "beta": 90.7}, "sites": [["Nb", "4i", 0.1463, 0, 0.0664], ["O", "2a", 0, 0, 0], ["O", "4i", 0.1487, 0, 0.512], ["O", "4i", 0.3152, 0, 0.996]], "relaxed_in": "r²SCAN", "starting_structure": "a calculated one from the Materials Project"}, "values": {"host_band_gap_eV": 3.72, "stable_charges": null, "transition_levels": [{"charges": "+1/0", "above_valence_band_eV": null, "below_conduction_band_eV": null}, {"charges": "0/-1", "above_valence_band_eV": 1.35, "below_conduction_band_eV": 2.38}, {"charges": "-1/-2", "above_valence_band_eV": 2.48, "below_conduction_band_eV": 1.25}, {"charges": "-2/-3", "above_valence_band_eV": null, "below_conduction_band_eV": null}, {"charges": "-3/-5", "above_valence_band_eV": null, "below_conduction_band_eV": null}], "formation_energy_with_fermi_level_at_valence_band_top_eV": {"+1": null, "0": 6.11, "-1": 7.46, "-2": 9.94, "-3": null, "-5": 17.69}, "formation_energy_with_fermi_level_in_mid_gap_eV": 5.6, "growth_for_these_energies": {"favours_the_defect": "most", "chemical_potentials_from_elements_at_0_K_eV": {"Nb": -7.33}, "in_equilibrium_with": ["O₂ gas at 1000 K and 1 bar"]}, "opposite_growth": {"chemical_potentials_from_elements_at_0_K_eV": {"Nb": -2.98}, "in_equilibrium_with": ["solid Nb₁₂O₂₉ from the Materials Project"], "adds_to_formation_energy_eV": 4.35}, "unpaired_electrons": {"+1": 0, "0": 1, "-1": 2, "-2": 1, "-3": 0, "-5": 0}}, "ground_state": {"method": "r²SCAN", "program": "our DFT code", "energy_above_hull_meV_per_atom": 8, "magnetic_order": "none"}, "notes_on_the_results": {"notes": ["Aligned by the mean electrostatic potential, HSE06's valence-band top lies 0.70 eV below r²SCAN's, and its conduction-band bottom 0.34 eV above r²SCAN's, whose gap is 2.69 eV with the supercell's settings. Unless it is said below, a deep level stays put while those edges move, so its depth changes by that edge's shift.", "The formation energies and levels are from single points in our DFT code with r²SCAN, at the same k-point, on the structures that VASP relaxed: the perfect cell's and the defect's at charges of +3, +2, +1, 0, −1, −2, −3, −4 and −5, and also as the trapped hole distorts it. The elements' energies are our DFT code's too, as the chemical potentials are. The structures, the spins, the orbitals that decide which states count, the changes in the larger supercell and the relaxation that follows a capture are VASP's. So are r²SCAN's own gap and band edges above.", "With r²SCAN, VASP also relaxed the states that are stable or nearly so in a larger supercell, of 140 atoms whose images lie 12.9 Å apart, and corrected them likewise. That changed their energies by +0.47 eV at +3, +0.23 eV at +2, +0.06 eV at +1, +0.10 eV at 0, +0.31 eV at −1, +0.36 eV at −2, +0.80 eV at −3, +0.82 eV at −4 and +0.78 eV at −5. The results include those changes, while the structures, the relaxation that follows a capture and any other state's energy are the first cell's. Counting from the valence-band top, the first cell alone gave (+3/+2) at 0.93 eV; (+2/−1) at 1.19 eV; (−1/−2) at 2.42 eV; (−2/−5) at 2.45 eV. Not all of that is settled. A still larger cell might move (+3/+2), (0/−1), (−2/−5) and the formation energy by up to as much again, either way.", "At a charge of −5, its 4 nearest O (at first 1.77 to 1.99 Å away) move about 0.05 Å outwards. At a charge of −2, with one unpaired electron and 67% of the atoms' spin on one O, one O atom nearby moves 1.7 Å, and then has 1 O at 1.32 Å. At a charge of −1, with two unpaired electrons and 95% of the atoms' spin on two O, one O atom nearby moves 1.3 Å, and then has 1 O at 1.22 Å. At a charge of 0, with one unpaired electron and 79% of the atoms' spin on two O, one O atom nearby moves 2.8 Å, into the empty site, and then has 2 Nb at 1.90 to 2.00 Å, while 2 other O atoms move 1.5 to 2.5 Å, and 3 atoms have between them formed 2 O–O bonds of 1.35 to 1.39 Å. At a charge of +2, with one unpaired electron and 88% of the atoms' spin on two O, one O atom nearby moves 1.8 Å, into the empty site, and then has 1 O at 1.31 Å, while one other O atom moves 1.3 Å, and 4 atoms have between them formed 2 O–O bonds of 1.25 to 1.31 Å.", "At a charge of +1 it or the atoms near it can rearrange, but the best such structure that was found misses being stable by 0.30 eV where it comes nearest: one O atom nearby moves 2.8 Å, into the empty site, and then has 1 O at 1.52 Å, while 2 other O atoms move 1.5 to 1.6 Å, and 4 atoms have between them formed 3 O–O bonds of 1.36 to 1.52 Å.", "No figures are given for its capture of an electron at a charge of +2, since the larger supercell changed the energies of the two charges, but the atoms' relaxation between them was calculated only in the smaller one.", "At a charge of −3 or above, the vacancy's holes can bond the anions around it in many ways. So further starting structures brought those anions together, or moved one towards the empty site. The most promising new structures, if any, were also relaxed in r²SCAN, and count where it finds them clearly lower. A still lower one isn't ruled out. At a charge of −5 the correction for the cell's size is 2.3 eV. It takes the charge as a point, and hasn't been tested here at so high a charge, so what rests on that state is less sure than usual.", "At a charge of +2, but for the move of the valence-band top to HSE06's, holes are bound hardly more deeply than in the perfect crystal, if at all, and may lie on the host. So that charge isn't counted. The closed shell at a charge of +1 came out unstable beside a stable open one, from whose structure it wasn't started. So a lower form or spin of it may have been missed, and its energy and levels aren't settled. The closed shell at a charge of −3 came out unstable beside a stable open one, from whose structure it wasn't started. So a lower form or spin of it may have been missed, and its energy and levels aren't settled. Whether a charge more positive than +1 is stable isn't known, since that turns on an energy that this method can't give.", "These numbers aren't settled, and are only for information. The charges that came out stable are +3, +2, 0, −1, −2 and −5. With the Fermi level at the valence-band top, the formation energy came out at 3.13 eV at a charge of +3, 3.82 eV at +2, 5.27 eV at +1 and 13.46 eV at −3. Counted from the valence-band top, the runs put the level (+3/+2) at 0.69 eV, the level (+2/0) at 1.15 eV and the level (−2/−5) at 2.58 eV.", "With the Fermi level at the valence-band top, the formation energy is 15.84 eV at a charge of −4. By these runs that charge is never stable.", "O₂ is taken as no richer than at 1000 K and 1 bar, and all else is at 0 K. With the Fermi level less than 0.19 eV below the conduction-band bottom its energy is below zero, so it would form until it had pushed the Fermi level back.", "The size correction reaches 2.3 eV in the first supercell, so the energy at a charge of −5 is less sure. Its structure at a charge of −3 isn't described here, and may differ by bonds that are broken or made. Each charge's spin was chosen at a k-point that splits degenerate levels, and in PBEsol unless another came close there, so a higher one may be the true one. Only the nearest neighbours are listed, so longer bonds may be left out. In such a compound of Nb, HSE06's gap may be too wide as well as too narrow, and the levels' depths err with it. The edges' error also passes into the formation energies of charged states, and of those with a shallow or localised carrier.", "The remaining notes are on the crystal's structure and ground state.", "The crystal lies 8 meV per atom above another structure of this formula, a measured one (COD 1528678) in space group C2/c."]}, "run_times": {"this_property": ["Our DFT code, r²SCAN single point, 12 runs: from 2 s (7 atoms, 100 k-points) to 77 s (62 atoms, 1 k-point, spin-polarised, charged cell) on 4 vCPUs, summing to 8.4 min.", "Our DFT code, HSE06 single point with band energies (7 atoms, 100 k-points, bands at 3 k-points): 19 s on 16 vCPUs (AMD EPYC).", "Our DFT code, r²SCAN single point with band energies, 2 runs (7 atoms, 192 k-points): 5 s (bands at 4 k-points) and 14 s (bands at 19 k-points) on 4 vCPUs (Intel Xeon).", "Our DFT code, r²SCAN DFPT Γ-point phonons, permittivity and Born charges with their ground state (7 atoms, 100 k-points, further k-points of its own for the field's response): 43 s on 4 vCPUs (Intel Xeon 6975P-C).", "pydefect, finite-size charge corrections, 117 runs: 2 to 5 s each on 4 vCPUs, summing to 4.6 min.", "Its runs, timed or not, include those on the perfect crystal, and any on an element, but not those behind its hull of competing phases."]}}